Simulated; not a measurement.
{"formula": "Cr2BrCl3", "space_group": "Pm", "property": "effective masses", "method": {"name": "r²SCAN+U+rVV10 without spin–orbit coupling or phonons, as the bare bands' conductivity masses, averaged over each edge's carriers at 300 K", "program": "The DFT code and BoltzTraP2 26.3.1"}, "notes": ["A carrier's mass is the harmonic mean over directions.", "The distance to the next band is the least at one k-point, among the states within 0.1 eV of the edge.", "The masses are averaged over magnetic domains.", "The moments are held in their order, which a real crystal may have lost at 300 K. Another order, even of nearly the same energy, can halve or double a heavy mass.", "Values are capped at 50 mₑ. A heavier mass is only rough, and the interpolation's noise can make it far too light.", "These masses can depend strongly on the U, and with the same U two codes differed by a quarter in one of our tests. Real carriers in such a crystal may hop as small polarons, which are left out.", "The remaining notes are on the crystal's structure and ground state.", "In our tests on five chlorides and bromides, the gap in r²SCAN with a U was up to 1.5 eV too narrow.", "r²SCAN+U+rVV10 can choose the wrong magnetic order, or give one to a crystal that really has none."], "caution": "Some of these results are doubtful; see the notes after them.", "structure": {"cell": {"a": 6.615, "b": 3.492, "c": 7.142, "beta": 120.11}, "sites": [["Cr", "1a", 0, 0, 0], ["Cr", "1b", 0.5008, 0.5, 0.5061], ["Br", "1a", 0.5168, 0, 0.2586], ["Cl", "1a", 0.4937, 0, 0.7333], ["Cl", "1b", 0.9997, 0.5, 0.7684], ["Cl", "1b", 0.9993, 0.5, 0.2312]], "relaxed_in": "r²SCAN+U+rVV10 (U = 1 eV on Cr)", "starting_structure": "a calculated one from the Open Quantum Materials Database"}, "values": {"electron_mass_mₑ": 1.9, "electron_masses_by_direction_mₑ": {"along b": 1.0, "along c": 1.7, "normal to the bc plane": "over 50"}, "electron_mass_within_layers_mₑ": 1.7, "electron_density_of_states_mass_mₑ": 4.0, "effective_density_of_conduction_states_at_300_K_per_cm3": 2e+20, "distance_to_the_next_conduction_band_of_its_spin_eV": 0.03, "hole_mass_mₑ": 3.7, "hole_masses_by_direction_mₑ": {"at 9° from the normal to the bc plane": 2.0, "at 9° from c": 6.2, "along b": 6.4}, "hole_mass_within_layers_mₑ": 3.4, "hole_density_of_states_mass_mₑ": 5.8, "effective_density_of_valence_states_at_300_K_per_cm3": 3.5e+20, "distance_to_the_next_valence_band_of_its_spin_eV": 0.02}, "ground_state": {"method": "r²SCAN+U+rVV10", "program": "dft", "energy_above_hull_meV_per_atom": 5, "magnetic_order": "antiferromagnetic"}, "notes_on_the_results": {"notes": ["Electrons: 1.02 mₑ along b, 1.69 along c and 71 normal to the bc plane, with a harmonic mean of 1.89. Within the layers the mass runs from 1.02 mₑ along b to 5.18 along [101], with a harmonic mean of 1.70. Their density-of-states mass, with all bands and valleys, is 4.01 mₑ. At the edge's own wavevector, the next band of its spin lies 0.06 eV higher. Among the states within 0.1 eV of the edge, that vertical distance falls to about 0.03 eV.", "The gap of these bands, 1.53 eV, is well under HSE06's, 3.15, but HSE06 can overstate the gaps of such compounds, so either may be the nearer.", "The magnetic cell is twice as large as the crystal's primitive cell. That folds the bands, so the next band can be the same one, brought from another wavevector.", "The remaining notes are on the crystal's structure and ground state.", "In its magnetic order, a distortion strains the crystal by up to 0.5%, which is averaged out in the structure that is given."], "on_the_method": {"known_error": "We have no test on magnets or on bands as narrow as its holes', whose masses depend strongly on the functional and the U, and whose real carriers often hop as small polarons."}}, "run_times": {"this_property": ["r²SCAN+U+rVV10 single point with band energies, 6 runs (12 atoms, 144 k-points, spin-polarised): from 27 s (bands at 262 k-points) to 1.7 min (bands at 306 k-points) on 16 vCPUs, summing to 6.9 min.", "BoltzTraP2, band interpolation and Boltzmann transport (12 atoms, 8 bands, 634 irreducible k-points): 14 s on 4 vCPUs (AMD EPYC).", "Together these used 1.9 vCPU-hours."]}}